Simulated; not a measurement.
{"formula": "Y3OsO7", "space_group": "C222_1", "property": "Mössbauer parameters", "of": {"nucleus": "189Os"}, "method": {"name": "r²SCAN", "program": "dft", "known_error": "These runs use the DFT code's usual PAW data, as the ground state did."}, "notes": ["The parameters are for atoms at rest. Velocities are for the γ ray of 36.2 keV. The coupling is eQVzz, for the ground level's tabulated quadrupole moment Q of +860 mb (Stone, IAEA, INDC(NDS)-0833, 2021).", "The hyperfine field rests on the calculated magnetic order, leaves out its orbital and dipolar parts, which can be as large, and isn't given as a value. It has hardly been tested at this nucleus, and may be several times off.", "The isomer shift is against a source of ¹⁸⁹Ir, from the density at the nucleus by a straight line that is fitted to the measured shifts of 5 sites. So few sites, none of them in an alloy, make the known error itself unsure, and three of them are complex ions, which we calculated in salts of our own choice. We haven't compared this nucleus's calculated couplings with measured ones.", "Spin–orbit coupling is left out, which can move the gradients at and beside Os. In our tests it moved some heavy elements' by next to nothing, and Bi's in Bi₂Se₃ by over half.", "The gradients are those of the magnetic state, whose order, uneven filling of the orbitals or slight distortion can give a site a gradient or an asymmetry that the structure's symmetry forbids.", "The gradient at Os depends on how its open d shell is filled, which spin–orbit coupling, left out here, can change. In our tests on four salts of Fe with nearly degenerate d orbitals, the splittings were mostly 1.6 to 3 times too large.", "The remaining notes are on the crystal's structure and ground state.", "With spin–orbit coupling a gap in r²SCAN is usually too narrow, so it needn't be nearer the real one than the gap without.", "The magnetic orders were compared without spin–orbit coupling, which is strong on Os, and can change which is lowest.", "r²SCAN can choose the wrong magnetic order, or give one to a crystal that really has none."], "caution": "The crystal's structure or ground state is in some doubt; see the notes after the results.", "structure": {"cell": {"a": 7.416, "b": 10.441, "c": 7.374}, "sites": [["Y", "4a", 0.004, 0, 0], ["Y", "8c", 0.2339, 0.2665, 0.7508], ["Os", "4a", 0.4999, 0, 0], ["O", "4b", 0, 0.1306, 0.25], ["O", "4b", 0, 0.5655, 0.25], ["O", "4b", 0, 0.8623, 0.25], ["O", "8c", 0.195, 0.3762, 0.0291], ["O", "8c", 0.1974, 0.3767, 0.4723]], "relaxed_in": "r²SCAN", "starting_structure": "a calculated one from the Alexandria database"}, "values": {"sites": {"Os": {"isomer_shift_mm_per_s": -0.17, "quadrupole_coupling_mm_per_s": 15.57, "Vzz_1e21_V_per_m2": 21.9, "asymmetry": 0.52, "Vzz_axis": "at 77° to its shortest bond (to O)", "contact_hyperfine_field_T": null}}}, "ground_state": {"method": "r²SCAN", "program": "dft", "energy_above_hull_meV_per_atom": 0, "magnetic_order": "antiferromagnetic"}, "notes_on_the_results": {"notes": ["At Os the calculation gives a contact hyperfine field of size 96.1 T.", "By Löwdin's projections in the DFT code, Os's d orbitals hold 5.67 electrons, and dxy + dx²−y² − (dxz + dyz)/2 − dz² is −0.02, with z along the axis of Vzz. These counts move charge from anions to cations, so they compare only between sites with like neighbours, and to about 0.03 electron. A positive imbalance makes Vzz more positive, but uneven p orbitals, which aren't counted, often outweigh it.", "The remaining notes are on the crystal's structure and ground state.", "The crystal's structure is within 0.1 Å of space group Cmcm.", "Without a U, the gap in r²SCAN of a compound with moments on an open d shell can be several times too narrow."]}, "run_times": {"this_property": ["r²SCAN single point with electric field gradients (22 atoms, 128 k-points, spin-polarised): 3.5 min on 4 vCPUs (Intel Xeon).", "r²SCAN single point (22 atoms, 128 k-points, spin-polarised): 89 s on 16 vCPUs (Intel Xeon).", "Together these used 38 vCPU-minutes."]}}